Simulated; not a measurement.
{"formula": "MnVI6", "space_group": "C2/m", "property": "electric field gradients and quadrupole couplings", "method": {"name": "r²SCAN+U+rVV10 (U = 1.7 eV on Mn and 1 eV on V)", "program": "dft", "known_error": "In our tests on 74 crystals, none a known magnet or with a U, 83 quadrupole couplings lay typically 10% from the measured ones, but small ones can be far off, and in four salts with nearly degenerate d orbitals Fe's Mössbauer splittings were mostly 1.6 to 3 times too large."}, "notes": ["The gradients are for atoms at rest. Vzz is the tensor's principal value of largest size. A coupling is the size of eQVzz/h, for the isotope's tabulated quadrupole moment Q (Stone, IAEA, INDC(NDS)-0833, 2021). A site's number counts its element's sites in the structure's order.", "Spin–orbit coupling is left out, which can move the gradients at and beside I. In our tests it moved some heavy elements' by next to nothing, and Bi's in Bi₂Se₃ by over half.", "The gradients are those of the magnetic state, whose order, uneven filling of the orbitals or slight distortion can give a site a gradient or an asymmetry that the structure's symmetry forbids. Where it makes a site's atoms differ, the largest is given. An NQR line leaves out the hyperfine field of that order, which would split it.", "The remaining notes are on the crystal's structure and ground state.", "r²SCAN+U+rVV10 can choose the wrong magnetic order, or give one to a crystal that really has none."], "caution": "Some of these results are doubtful; see the notes after them.", "structure": {"cell": {"a": 7.009, "b": 11.914, "c": 6.79, "beta": 91.72}, "sites": [["Mn", "2a", 0, 0, 0], ["V", "2c", 0, 0, 0.5], ["I", "4i", 0.3194, 0, 0.756], ["I", "8j", 0.1586, 0.1617, 0.2645]], "relaxed_in": "r²SCAN+U+rVV10 (U = 1.7 eV on Mn and 1 eV on V)", "starting_structure": "a calculated one from the Alexandria database"}, "values": {"sites": {"Mn": {"Vzz_1e21_V_per_m2": -1.18, "asymmetry": 0.36, "isotope": "55Mn", "quadrupole_coupling_size_MHz": 9.41, "highest_NQR_line_MHz": 2.76}, "V": {"Vzz_1e21_V_per_m2": -6.38, "asymmetry": 0.62, "isotope": "51V", "quadrupole_coupling_size_MHz": 8.02, "highest_NQR_line_MHz": 1.65}, "I1": {"Vzz_1e21_V_per_m2": -28.0, "asymmetry": 0.63, "Vzz_axis": "along b", "isotope": "127I", "quadrupole_coupling_size_MHz": 466, "highest_NQR_line_MHz": 131}, "I2": {"Vzz_1e21_V_per_m2": -30.6, "asymmetry": 0.51, "Vzz_axis": "at 90° to its shortest bond (to V)", "isotope": "127I", "quadrupole_coupling_size_MHz": 510, "highest_NQR_line_MHz": 146}}}, "ground_state": {"method": "r²SCAN+U+rVV10", "program": "dft", "energy_above_hull_meV_per_atom": 88, "magnetic_order": "ferromagnetic"}, "notes_on_the_results": {"notes": ["By Löwdin's projections, I1's p orbital along the axis of Vzz holds 1.89 electrons, and the two across it 1.73 each on average; I2's p orbital along the axis of Vzz holds 1.88 electrons, and the two across it 1.71 each on average. These counts move charge from anions to cations, so they compare only between sites with like neighbours, and to about 0.03 electron. In our tests an imbalance of under 0.2 electron followed the gradient poorly.", "At Mn and V, a coarser mesh of k-points may change the gradient by up to a quarter, or by 0.04 × 10²¹ V/m² where it is small.", "The remaining notes are on the crystal's structure and ground state.", "The crystal's relaxation moved far from the starting structure.", "The electrons with a U may settle in several states, and this is the lowest that a search found in this cell.", "The crystal comes out as a metal with its U, which suits insulators: a U favours moments, and an order of charges or orbitals that would open a gap can be missed."]}, "run_times": {"this_property": ["r²SCAN+U+rVV10 single point with electric field gradients, 2 runs (8 atoms, spin-polarised): 49 s (672 k-points) and 4.5 min (1,440 k-points) on 16 vCPUs.", "r²SCAN+U+rVV10 single point (8 atoms, 384 k-points, spin-polarised): 63 s on 16 vCPUs (AMD EPYC).", "Together these used 1.7 vCPU-hours."]}}